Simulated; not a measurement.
{"formula": "CeB6", "space_group": "Pm-3m", "property": "a calculation that gave no result", "of": "the elastic constants, and the bulk, shear and Young's moduli, in a hybrid", "method": {"name": "small strains in a hybrid, starting from the crystal as relaxed in HSEsol", "program": "dft", "in_general": "The crystal is strained slightly along each independent direction, in the hybrid that relaxed it and its own magnetic order. Each cell's atoms are relaxed on a coarse k-mesh, and r²SCAN's change of stress on a fine one corrects for that, except in a magnetic or correlated insulator, or where a strain nearly closes r²SCAN's gap. The moduli are Hill's means at 0 K. The DFT code relaxes the crystal and each strained cell's atoms, and gives the stresses. Our own scripts combine them and fit the constants."}, "notes": ["Its times may leave out other runs that it had begun."], "structure": {"cell": {"a": 4.108}, "sites": [["Ce", "1a", 0, 0, 0], ["B", "6f", 0.2, 0.5, 0.5]], "relaxed_in": "HSEsol", "starting_structure": "a measured one from the Crystallography Open Database"}, "notes_on_the_results": {"notes": ["The electrons did not reach self-consistency."]}, "run_times": {"this_calculation": ["r²SCAN relaxation in a fixed cell for the elastic constants, 5 runs (14 atoms, 1,400 k-points, spin-polarised): from 48 s (3 steps) to 7.9 min (5 steps) on 16 vCPUs, summing to 23 min.", "r²SCAN relaxation in a fixed cell for the elastic constants, with its SCF unconverged (14 atoms, 1,400 k-points, spin-polarised): 4.0 min on 16 vCPUs (AMD EPYC).", "HSEsol relaxation in a fixed cell for the elastic constants, with its SCF unconverged, 3 runs (14 atoms, 108 k-points, spin-polarised): 1.9 to 4.3 min each on 16 vCPUs, summing to 8.1 min.", "Together these used 9.4 vCPU-hours."]}}